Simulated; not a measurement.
{"formula": "LuMoO4Br", "space_group": "P-1", "property": "Bader charges", "method": {"name": "r²SCAN, with Bader's analysis of the density", "program": "our DFT code", "known_error": "In our tests on over 100 crystals, our DFT code's and VASP's mean charges of an element differed by 0.01 e in the median, and by about 0.3 e at most, in perchlorates, where our DFT code's match a calculation with all the electrons."}, "notes": ["Sites are numbered by element in the order of the structure's list, and are given only where an element's atoms differ by 0.05 e or more.", "A Bader charge is not an oxidation state: in a salt it's usually smaller, and in an alloy it also counts how the atoms share the space.", "Our own script averages the atoms' charges, and gives any maximum of the density on a bond between two like atoms of a non-metal or metalloid to those atoms.", "The remaining notes are on the crystal's structure and ground state.", "The gap in r²SCAN is typically 20 to 30% too narrow, by our tests."], "structure": {"cell": {"a": 6.898, "b": 7.149, "c": 10.682, "alpha": 102.41, "beta": 108.07, "gamma": 95.56}, "sites": [["Lu", "2i", 0.1231, 0.3335, 0.2339], ["Lu", "2i", 0.1693, 0.0949, 0.7308], ["Mo", "2i", 0.2249, 0.8171, 0.1342], ["Mo", "2i", 0.2713, 0.582, 0.6269], ["O", "2i", 0.0893, 0.0093, 0.1859], ["O", "2i", 0.1546, 0.625, 0.1992], ["O", "2i", 0.1569, 0.7754, 0.7043], ["O", "2i", 0.1517, 0.7365, 0.9571], ["O", "2i", 0.1669, 0.5006, 0.4477], ["O", "2i", 0.2295, 0.3877, 0.6969], ["O", "2i", 0.4622, 0.3468, 0.331], ["O", "2i", 0.4932, 0.8952, 0.204], ["Br", "2i", 0.2345, 0.9881, 0.4776], ["Br", "2i", 0.3132, 0.2782, 0.0148]], "relaxed_in": "r²SCAN", "starting_structure": "a calculated one from the Materials Project"}, "values": {"mean_charges_e": {"Lu": 2.26, "Mo": 2.78, "O": -1.08, "Br": -0.7}, "charges_of_unlike_sites_e": {"Lu1": 2.3, "Lu2": 2.22, "O1": -1.19, "O2": -1.07, "O3": -1.18, "O4": -1.03, "O5": -1.07, "O6": -1.05, "O7": -1.03, "O8": -1.04}, "mean_basin_volumes_Å3": {"Lu": 12.4, "Mo": 10.6, "O": 15.6, "Br": 34.6}}, "ground_state": {"method": "r²SCAN", "program": "our DFT code", "energy_above_hull_meV_per_atom": 0, "magnetic_order": "none"}, "run_times": {"this_property": ["Our DFT code, r²SCAN single point with Bader charges (28 atoms, 84 k-points): 31 s on 16 vCPUs (AMD EPYC)."]}}